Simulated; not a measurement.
{"formula": "Ni3V2O8", "space_group": "Cmce", "property": "the elastic constants, and the bulk, shear and Young's moduli, in HSE06", "method": {"name": "small strains in HSE06, starting from the crystal as relaxed in HSE06", "program": "dft", "run_in": "HSE06", "as_run": ["The DFT code strained the relaxed crystal in HSE06. Its stresses aren't corrected for its coarse k-mesh, since we make no such correction for a magnetic insulator."], "in_general": "The crystal is relaxed in HSE06, with D3 dispersion if its ground state is in HSE06+D3 or has layers, chains or molecules, and strained slightly along each independent direction, in its magnetic order. Each cell's atoms are relaxed on a coarse k-mesh, and r²SCAN's change of stress on a fine one corrects for that, except in magnetic, correlated or nearly gapless insulators. The moduli are Hill's means at 0 K. The DFT code relaxes the crystal and each strained cell's atoms, and gives the stresses. Our own scripts combine them and fit the constants."}, "notes": ["The DFT code strained the relaxed crystal in HSE06. Its stresses aren't corrected for its coarse k-mesh, since we make no such correction for a magnetic insulator."], "structure": {"cell": {"a": 5.928, "b": 11.383, "c": 8.232}, "sites": [["Ni", "4a", 0, 0, 0], ["Ni", "8e", 0.25, 0.1304, 0.25], ["V", "8f", 0, 0.1235, 0.6188], ["O", "8f", 0, -0.0007, 0.2457], ["O", "8f", 0, 0.2493, 0.2271], ["O", "16g", 0.2308, 0.1182, 0.5]], "relaxed_in": "HSE06", "starting_structure": "a measured one from the Crystallography Open Database"}, "values": {"bulk_modulus_in_HSE06_in_GPa": 141, "shear_modulus_in_HSE06_in_GPa": 71, "Young's_modulus_in_HSE06_in_GPa": 183}, "notes_on_the_results": {"notes": ["Elastic constants in GPa (atoms relaxed under strains of about 1%, x along a and y in the plane of a and b, averaged over magnetic domains): C₁₁ = 223, C₁₂ = 90.5, C₁₃ = 90.8, C₂₂ = 254, C₂₃ = 95.1, C₃₃ = 238, C₄₄ = 66.2, C₅₅ = 76.0, C₆₆ = 67.8.", "A polycrystal, by Hill's mean: bulk modulus 141 GPa, shear modulus 71.1 GPa, Young's modulus 183 GPa, Poisson's ratio 0.28."]}, "run_times": {"this_calculation": ["HSE06 relaxation in a fixed cell for the elastic constants, 9 runs (26 atoms, 24 k-points, spin-polarised): from 65 s (2 steps) to 4.4 min (5 steps) on 16 vCPUs, summing to 21 min."]}}